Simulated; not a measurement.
{"formula": "Mg2HfAu3", "space_group": "P4/mmm", "property": "plasma frequency and Fermi velocity", "method": {"name": "r²SCAN", "program": "The DFT code and BoltzTraP2 26.3.1", "known_error": "In our tests on 28 metals, its plasma frequencies missed the measured ones by 13% in the median and were mostly too high, most of all in the magnets Fe and FeSn, at 1.7 and 2.6 times the measured."}, "notes": ["BoltzTraP2 interpolated the bands from 680 irreducible k-points. The sums over the Fermi surface are at 300 K, without spin–orbit coupling. The plasma frequency is Drude's, unscreened. All electrons are taken to have one mean free path λ, which isn't calculated. Correlations that make electrons heavier are left out.", "These are the figures of the magnetic order that is given, and can change much with that order.", "The remaining notes are on the crystal's structure and ground state.", "r²SCAN can give a metal moments that are too large, or that the real one lacks, and can choose the wrong order."], "caution": "The crystal's structure or ground state is in some doubt; see the notes after the results.", "structure": {"cell": {"a": 3.226, "c": 10.453}, "sites": [["Mg", "2g", 0, 0, 0.3397], ["Hf", "1a", 0, 0, 0], ["Au", "1d", 0.5, 0.5, 0.5], ["Au", "2h", 0.5, 0.5, 0.1748]], "relaxed_in": "r²SCAN", "starting_structure": "a calculated one from the Alexandria database"}, "values": {"plasma_frequency_eV": 5.85, "rms_fermi_velocity_1e5_m_per_s": 7.74, "resistivity_times_mean_free_path_1e-16_ohm_m2": 11.7, "lowest_plasma_frequency_eV": 4.43, "highest_plasma_frequency_eV": 6.45, "resistivity_times_mean_free_path_along_best_axis_1e-16_ohm_m2": 9.61, "resistivity_times_mean_free_path_along_worst_axis_1e-16_ohm_m2": 20.6}, "ground_state": {"method": "r²SCAN", "program": "dft", "energy_above_hull_meV_per_atom": 35, "magnetic_order": "antiferromagnetic", "kind_of_order_is_decided_in_this_method": false}, "notes_on_the_results": {"notes": ["The plasma frequency is 6.45 eV in the ab plane and 4.43 along c, with a root mean square of 5.85. On their own k-mesh, these sums have 0.40 states per eV and atom at the Fermi level.", "The resistivity times λ is 9.61 × 10⁻¹⁶ Ω m² in the ab plane and 20.6 along c, with a harmonic mean of 11.7.", "The remaining notes are on the crystal's structure and ground state.", "The magnetic order is undecided, since the lowest states are too close to rank with confidence."]}, "run_times": {"this_property": ["r²SCAN single point with band energies, 8 runs (12 atoms, 512 k-points, spin-polarised): from 39 s (bands at 120 k-points) to 79 s (bands at 320 k-points) on 16 vCPUs (AMD EPYC), summing to 8.0 min.", "BoltzTraP2, band interpolation and Boltzmann transport, 4 runs (12 atoms, 18 bands): from 13 s (56 irreducible k-points) to 28 s (680 irreducible k-points) on 4 vCPUs (AMD EPYC), summing to 80 s.", "Together these used 2.2 vCPU-hours."]}}